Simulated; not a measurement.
{"formula": "ScVCo2Sb2", "space_group": "Pmn2_1", "property": "electric field gradients and quadrupole couplings", "method": {"name": "r²SCAN", "program": "dft", "known_error": "In our tests on 74 crystals, 83 quadrupole couplings of various elements lay typically 10% from the measured ones, and within 25% four times in five, though small ones can be far off."}, "notes": ["The gradients are for atoms at rest. Vzz is the tensor's principal value of largest size. A coupling is the size of eQVzz/h, for the isotope's tabulated quadrupole moment Q (Stone, IAEA, INDC(NDS)-0833, 2021). A site's number counts its element's sites in the structure's order.", "Spin–orbit coupling is left out, which can move the gradients at and beside Sb. In our tests it moved some heavy elements' by next to nothing, and Bi's in Bi₂Se₃ by over half."], "caution": "Some of these results are doubtful; see the notes after them.", "values": {"sites": {"Sc": {"Vzz_1e21_V_per_m2": 0.71, "asymmetry": 0.58, "isotope": "45Sc", "quadrupole_coupling_size_MHz": 3.8, "highest_NQR_line_MHz": 0.786}, "V": {"Vzz_1e21_V_per_m2": -1.41, "asymmetry": 0.01, "isotope": "51V", "quadrupole_coupling_size_MHz": 1.77, "highest_NQR_line_MHz": 0.379}, "Co1": {"Vzz_1e21_V_per_m2": -3.55, "asymmetry": 0.13, "isotope": "59Co", "quadrupole_coupling_size_MHz": 36.0, "highest_NQR_line_MHz": 7.7}, "Co2": {"Vzz_1e21_V_per_m2": 7.17, "asymmetry": 0.23, "isotope": "59Co", "quadrupole_coupling_size_MHz": 72.8, "highest_NQR_line_MHz": 15.5}, "Sb1": {"Vzz_1e21_V_per_m2": 4.14, "asymmetry": 0.91, "Vzz_axis": "at 44° to its shortest bond (to Co)", "isotope": "121Sb", "quadrupole_coupling_size_MHz": 54.3, "highest_NQR_line_MHz": 14.6}, "Sb2": {"Vzz_1e21_V_per_m2": -2.92, "asymmetry": 0.95, "Vzz_axis": "at 29° to its shortest bond (to Co)", "isotope": "121Sb", "quadrupole_coupling_size_MHz": 38.3, "highest_NQR_line_MHz": 10.2}}}, "structure": {"cell": {"a": 4.186, "b": 8.305, "c": 5.901}, "sites": [["Sc", "2a", 0, 0.1247, 0], ["V", "2a", 0, 0.6245, 0.0271], ["Co", "2a", 0, 0.3886, 0.2783], ["Co", "2a", 0, 0.8507, 0.2396], ["Sb", "2a", 0, 0.1278, 0.4988], ["Sb", "2a", 0, 0.6227, 0.5309]], "relaxed_in": "r²SCAN", "starting_structure": "a calculated one from the Open Quantum Materials Database"}, "ground_state": {"method": "r²SCAN", "program": "dft", "energy_above_hull_meV_per_atom": 0, "magnetic_order": "none"}, "notes_on_the_results": {"notes": ["By Löwdin's projections, Sb1's p orbital along the axis of Vzz holds 1.29 electrons, and the two across it 1.29 each on average; Sb2's p orbital along the axis of Vzz holds 1.27 electrons, and the two across it 1.27 each on average. These counts move charge from anions to cations, so they compare only between sites with like neighbours, and to about 0.03 electron. In our tests an imbalance of under 0.2 electron followed the gradient poorly.", "Where the asymmetry is near 1, Vzz's sign and axis say little.", "The remaining notes are on the crystal's structure and ground state.", "Without spin–orbit coupling, a narrow gap in r²SCAN of a compound of Sb, Te, Hg or Tl can be too wide as well as too narrow."]}, "run_times": {"this_property": ["r²SCAN single point with electric field gradients (12 atoms, 200 k-points): 72 s on 4 vCPUs (AMD EPYC).", "r²SCAN single point (12 atoms, 200 k-points): 49 s on 4 vCPUs (AMD EPYC).", "Together these used 8.1 vCPU-minutes."]}}